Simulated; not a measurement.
{"title": "Diffusion of Os through RuTi, by Ru vacancies", "series": ["Guests in RuTi, on the Ru site", "Os in intermetallic compounds, on a host atom's site"], "method": "Plane-wave PAW DFT in our DFT code, in a neutral periodic cell of the ideal crystal, of fixed size, at 0 K, with no zero-point energy or spin–orbit coupling. The learned potential PET-OMat-S 1.0 proposed starting structures, and gives none of the values. r²SCAN relaxed them with quicker settings: a 2×2×2 k-mesh, a smearing of 0.2 eV, coarser grids, larger cores for a host's late metals, and plane waves that fade out around 390 eV. r²SCAN's energies are single points at those structures, on a 5×5×5 mesh (interpolated from a coarser one) with that cutoff at 570 eV and a search for lower electronic and magnetic states, and are extrapolated from a smearing of 0.1 eV to none. PBEsol, RPBE and optB86b-vdW gave single points on the coarse mesh, with spin only where r²SCAN has moments and with those structures stretched to each one's own lattice, and take r²SCAN's correction for the mesh.", "search": "The potential found 5 forms and tried 21 paths between them. r²SCAN then made 6 relaxations, screened the saddles that could matter by single points, and made 2 climbing-image elastic bands, from bent starts. No saddle's vibrations were calculated. The search allows one vacancy, within 5.6 Å of the guest, and at most one host atom on a wrong site, so it leaves out clusters of vacancies. This is diffusion through the perfect lattice, while in a real film grain boundaries are often much faster.", "definitions": "The migration barrier is the highest saddle of the lowest path found on which the guest can travel without end, over the defect's lowest form. The pair has to travel as a whole, so the vacancy must also get round the guest, or leave it and come back. A binding energy is positive where the two attract. The activation energies are the highest saddle over the lone guest on its site, with and without the cost of making the vacancy, and hold at low temperature while few guests are paired. But where a vacancy costs less than the binding energy, most guests on these sites are paired in equilibrium, so the one with equilibrium vacancies counts from the pair, and equals the migration barrier. Clusters aren't allowed for. A guest that prefers another sort of site has to pay that difference too. A removed host atom goes to a reservoir at either of two limits. Each is where the host meets that pure element (hexagonal close-packed Ru; hexagonal close-packed Ti) or, if that comes first, where the other element's vacancies cost nothing. Each method has its own limits, which are named as in r²SCAN. These are outer bounds, which ignore antisites, the host's other compounds and any that the guest would form. A relaxation volume is by how much the defect would swell a free crystal, and directions are on the conventional cell's three axes.", "known_errors": "Against measurements, the main method's activation energies with equilibrium vacancies, taken at a pure element's chemical potential or midway between the two and not at these records' narrower limits, were 51% off on average (2.25 eV, and at worst 101% too high, for Mo in MoSi₂) for 10 cases in TiC, ZrC, NbC, NiAl, MoSi₂, TiSi₂, CoSi₂ and TiN, and 9 were too high. That misses our mark for the values. The other functionals erred alike. The cell's size and the search's limits explain a part. The rest, which wasn't tested, is probably that real samples are off stoichiometry, and diffuse by clusters of defects or along boundaries. So diffusion in a real film may be many decades faster. The barrier wasn't checked apart from the other terms. In tests, a final mesh 1.6 times as dense moved 9 barriers by 0.01 eV on average (0.4% of their size, and 0.03 eV at most), and 21 vacancies' formation energies by 0.03 eV on average (1.4% of their size, and 0.13 eV at most). Cells of twice the size moved 14 barriers by 0.09 eV on average (3.0% of their size, and 0.39 eV at most), and 12 vacancies' formation energies by 0.07 eV on average (2.3% of their size, and 0.29 eV at most). VASP in our DFT code's place moved 7 barriers by 0.01 eV on average (0.3% of their size, and 0.02 eV at most), and 4 vacancies' formation energies by 0.01 eV on average (0.3% of their size, and 0.02 eV at most). The search can miss a lower path or form. Of 53 routes that a test searched again, twice as hard and with other potentials, 4 ended with a saddle or a resting form over 0.1 eV lower, and 2 with one that much higher, by up to 23% of the barrier. Binding energies are less sure in proportion. The denser mesh moved 7 of them by 0.03 eV on average (9% of their size, and 0.06 eV at most), and the larger cells moved 10 by 0.04 eV (10%, and 0.14 eV at most).", "host": {"name": "RuTi", "structure": "CsCl type", "space_group": "Pm-3m (221)", "r²SCAN lattice constants, Å": [3.066, 3.066, 3.066], "r²SCAN bulk modulus, GPa": 229, "supercell": "108 sites, at least 13.01 Å from their images", "formation energy, eV per atom": {"r²SCAN": -0.85, "PBEsol": -0.75, "RPBE": -0.74, "optB86b-vdW": -0.76}, "r²SCAN mean Bader charges, e": {"Ru": -1.45, "Ti": 1.45}, "r²SCAN chemical potentials, in eV from the pure elements'": {"Ru-rich": {"Ru": 0.0, "Ti": -1.7}, "Ti-rich": {"Ru": -1.7, "Ti": 0.0}}}, "values": {"migration barrier, eV": {"r²SCAN": 5.24, "PBEsol": 5.05, "RPBE": 4.78, "optB86b-vdW": 4.92}, "vacancy's formation energy, eV": {"against pure Ru": {"r²SCAN": 2.89, "PBEsol": 2.72, "RPBE": 2.51, "optB86b-vdW": 2.67}, "Ru-rich": {"r²SCAN": 2.89, "PBEsol": 2.72, "RPBE": 2.51, "optB86b-vdW": 2.67}, "Ti-rich": {"r²SCAN": 1.19, "PBEsol": 1.21, "RPBE": 1.03, "optB86b-vdW": 1.14}}, "activation energy with equilibrium vacancies, eV": {"Ru-rich": {"r²SCAN": 8.08, "PBEsol": 7.73, "RPBE": 7.25, "optB86b-vdW": 7.54}, "Ti-rich": {"r²SCAN": 6.38, "PBEsol": 6.22, "RPBE": 5.77, "optB86b-vdW": 6.02}}, "binding energy of the lowest pair, eV": {"r²SCAN": 0.05, "PBEsol": 0.04, "RPBE": 0.05, "optB86b-vdW": 0.05}, "activation energy at a fixed concentration of vacancies, eV": {"r²SCAN": 5.19, "PBEsol": 5.01, "RPBE": 4.74, "optB86b-vdW": 4.88}, "r²SCAN binding energy of a pair 5.31 Å apart, eV": 0.0, "the path's highest hop that moves the guest": {"in which": "the guest moves 3.07 Å", "its top over the lowest pair, eV": {"r²SCAN": 5.24, "PBEsol": 5.05, "RPBE": 4.78, "optB86b-vdW": 4.92}}, "directions": "That barrier is for travel in all three dimensions.", "agreement": "r²SCAN, PBEsol, RPBE and optB86b-vdW put the migration barrier from 4.78 to 5.24 eV, a spread of 9% of r²SCAN's value."}, "rates": {"about": "Each is log₁₀ of a rate in s⁻¹, as ν exp(−E/kT) with that functional's energy. ν is 3.8 THz, the frequency in a sine-shaped well of the limiting hop's r²SCAN height, length and mass. That leaves out the entropy and the number of equivalent hops, which can add two or more decades, and an error of 0.1 eV is 0.75 decades at 400 °C.", "one pair's passages over the highest saddle": {"100 °C": {"r²SCAN": -58.2, "PBEsol": -55.7, "RPBE": -52.1, "optB86b-vdW": -53.9}, "400 °C": {"r²SCAN": -26.7, "PBEsol": -25.3, "RPBE": -23.2, "optB86b-vdW": -24.3}, "800 °C": {"r²SCAN": -12.0, "PBEsol": -11.2, "RPBE": -9.9, "optB86b-vdW": -10.5}}}, "the lowest form, in r²SCAN": {"form": "The guest is on a site of Ru, 0.0 Å from its centre. Empty site: Ru (3.1 Å from the guest).", "guest's nearest atoms' distances, Å": {"Ti": [2.63, 2.63, 2.63, 2.64, 2.66, 2.66, 2.66, 2.66], "Ru": [3.07, 3.07, 3.07, 3.07, 3.07]}, "guest's Bader charge, e": -2.01, "guest's Bader volume, Å³": 23.6, "guest's moment, μB": 0.0, "relaxation volume, Å³": -3.1, "atoms around the guest (x y z from it, Å)": "Ti -1.49 -1.49 1.58; Ti 1.49 -1.49 1.58; Ti -1.49 1.49 1.58; Ti 1.49 1.49 1.58; Ti -1.54 -1.54 -1.53; Ti 1.54 1.54 -1.53; Ti -1.54 1.54 -1.53; Ti 1.54 -1.54 -1.53; Ru -3.07 0.00 0.00; Ru 0.00 -3.07 0.00; Ru 0.00 3.07 0.00; Ru 3.07 0.00 0.00; Ru 0.00 0.00 -3.07"}, "the highest saddle, in r²SCAN": {"on a hop in which": "the guest moves 3.07 Å", "guest's nearest atoms' distances, Å": {"Ti": [2.37, 2.38, 2.38, 2.38]}, "guest's Bader charge, e": -1.4, "guest's Bader volume, Å³": 25.1, "guest's moment, μB": 0.0, "relaxation volume, Å³": 2.5, "atoms around the guest (x y z from it, Å)": "Ti 1.67 1.68 0.00; Ti 1.67 -1.69 0.00; Ti -1.70 1.67 0.00; Ti -1.69 -1.68 0.00; Ru 3.07 -0.01 -1.52; Ru 3.07 -0.01 1.52; Ru -0.01 3.08 -1.52; Ru -0.01 3.08 1.52; Ru -0.01 -3.10 1.52; Ru -0.01 -3.10 -1.52; Ru -3.11 -0.01 1.52; Ru -3.11 -0.01 -1.52"}, "path": {"about": "Energies here are r²SCAN's with the quicker settings, over form A, which is the lowest with the final ones. These hops can be repeated without end, and each round advances the guest by 1.77 Å along [1 -1 -1] on average.", "forms": {"A": {"energy, eV": 0.0, "form": "The guest is on a site of Ru, 0.0 Å from its centre. Empty site: Ru (3.1 Å from the guest)."}, "B": {"energy, eV": 0.06, "form": "The guest is on a site of Ru, 0.01 Å from its centre. Empty site: Ru (4.3 Å from the guest)."}}, "hops": [{"from": "A", "to": "B", "in which": "an atom of Ru moves 3.08 Å", "top, eV": 4.39}, {"from": "B", "to": "A", "in which": "an atom of Ru moves 3.08 Å", "top, eV": 4.39}, {"from": "A", "to": "A", "in which": "the guest moves 3.07 Å", "top, eV": 5.28}]}, "run_times": ["r²SCAN relaxation of the perfect supercell, in our DFT code (108 atoms): 68 s on 16 vCPUs (AMD EPYC).", "r²SCAN single points at the full cutoff, on the fine mesh with a search for lower electronic states, and on the coarse mesh, in our DFT code, 6 runs (107 to 108 atoms): 51 to 58 s each on one H100.", "single points in PBEsol, RPBE, optB86b-vdW, in our DFT code, 4 runs (107 to 108 atoms): 11 to 24 s each on one H100.", "relaxations of a reference crystal or molecule in each functional, in our DFT code, 8 runs (2 atoms): 9 to 21 s each on 8 vCPUs (AMD EPYC, AMD EPYC 9755).", "a search for forms and paths with the learned potential PET-OMat-S 1.0, which only proposes structures (107 atoms): 249 s on 8 vCPUs (Intel Xeon).", "a stretch of the search for the lowest path, which is many r²SCAN relaxations and elastic bands, in our DFT code (107 atoms): 81 s on one H100.", "a search for single sites' forms with the learned potential PET-OMat-S 1.0, which only proposes structures, 2 runs (107 to 108 atoms): 38 to 382 s each on 4 vCPUs (AMD EPYC).", "r²SCAN relaxations of one site, in our DFT code, 2 runs (107 to 108 atoms): 60 to 308 s each on 8 vCPUs (AMD EPYC, AMD EPYC 9755)."]}